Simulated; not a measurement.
{"formula": "Tl3YSc2Se6", "space_group": "C2/m", "property": "Bader charges", "method": {"name": "r²SCAN+rVV10, with Bader's analysis of the density", "program": "our DFT code", "known_error": "In our tests on over 100 crystals, our DFT code's and VASP's mean charges of an element differed by 0.01 e in the median, and by about 0.3 e at most, in perchlorates, where our DFT code's match a calculation with all the electrons."}, "notes": ["A Bader charge is not an oxidation state: in a salt it's usually smaller, and in an alloy it also counts how the atoms share the space.", "Our own script averages the atoms' charges, and gives any maximum of the density on a bond between two like atoms of a non-metal or metalloid to those atoms.", "The values leave out spin–orbit coupling.", "The remaining notes are on the crystal's structure and ground state.", "Without spin–orbit coupling, a narrow gap in r²SCAN+rVV10 of a compound of Sb, Te, Hg or Tl can be too wide as well as too narrow."], "structure": {"cell": {"a": 6.935, "b": 12.003, "c": 8.012, "beta": 106.75}, "sites": [["Tl", "2a", 0, 0, 0], ["Tl", "4g", 0, 0.3374, 0], ["Y", "2d", 0, 0.5, 0.5], ["Sc", "4h", 0, 0.1669, 0.5], ["Se", "4i", 0.2193, 0, 0.6968], ["Se", "8j", 0.24, 0.3268, 0.7005]], "relaxed_in": "r²SCAN+rVV10", "starting_structure": "a calculated one from the Alexandria database"}, "values": {"mean_charges_e": {"Tl": 0.57, "Y": 1.95, "Sc": 1.81, "Se": -1.21}, "mean_basin_volumes_Å3": {"Tl": 29.4, "Y": 15.1, "Sc": 11.0, "Se": 32.3}}, "ground_state": {"method": "r²SCAN+rVV10", "program": "our DFT code", "energy_above_hull_meV_per_atom": 6, "magnetic_order": "none"}, "run_times": {"this_property": ["Our DFT code, r²SCAN+rVV10 single point with Bader charges (12 atoms, 108 k-points): 13 s on 16 vCPUs (Intel Xeon)."]}}